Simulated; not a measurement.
{"formula": "CoPt2Cu", "space_group": "R-3m", "property": "plasma frequency and Fermi velocity", "method": {"name": "r²SCAN", "program": "The DFT code and BoltzTraP2 26.3.1", "known_error": "In our tests on 28 metals, its plasma frequencies missed the measured ones by 13% in the median and were mostly too high, most of all in the magnets Fe and FeSn, at 1.7 and 2.6 times the measured."}, "notes": ["BoltzTraP2 interpolated the bands from 1064 irreducible k-points. The sums over the Fermi surface are at 300 K, without spin–orbit coupling. The plasma frequency is Drude's, unscreened. All electrons are taken to have one mean free path λ, which isn't calculated. Correlations that make electrons heavier are left out.", "These are the figures of the magnetic order that is given, and can change much with that order.", "The remaining notes are on the crystal's structure and ground state.", "r²SCAN puts the magnetic metals Cr, Fe and Co too low in energy beside many of their compounds, so one that has been made can seem unstable, most of all where that element is among its competing phases.", "r²SCAN can give a metal moments that are too large, or that the real one lacks, and can choose the wrong order."], "values": {"plasma_frequency_eV": 6.93, "rms_fermi_velocity_1e5_m_per_s": 5.76, "resistivity_times_mean_free_path_1e-16_ohm_m2": 6.88, "lowest_plasma_frequency_eV": 5.14, "highest_plasma_frequency_eV": 7.67, "resistivity_times_mean_free_path_along_best_axis_1e-16_ohm_m2": 5.56, "resistivity_times_mean_free_path_along_worst_axis_1e-16_ohm_m2": 13.1, "spin_polarisation_of_current_percent": 21}, "structure": {"cell": {"a": 2.708, "c": 25.597}, "sites": [["Co", "3a", 0, 0, 0], ["Pt", "6c", 0, 0, 0.2509], ["Cu", "3b", 0, 0, 0.5]], "relaxed_in": "r²SCAN", "starting_structure": "a calculated one from the Alexandria database"}, "ground_state": {"method": "r²SCAN", "program": "dft", "energy_above_hull_meV_per_atom": 60, "magnetic_order": "ferromagnetic"}, "notes_on_the_results": {"notes": ["The plasma frequency is 7.67 eV in the ab plane and 5.14 along c, with a root mean square of 6.93.", "The resistivity times λ is 5.56 × 10⁻¹⁶ Ω m² in the ab plane and 13.1 along c, with a harmonic mean of 6.88.", "The mean plasma frequency is 5.39 eV for the majority spin and 4.36 eV for the minority spin, which add in squares. In these sums the two spins have 0.18 and 0.57 states per eV and atom, with root-mean-square velocities of 9.20 and 4.15 × 10⁵ m/s. With one relaxation time, the current's spin polarisation is 21%, in favour of the majority spin.", "The remaining notes are on the crystal's structure and ground state.", "The crystal lies 60 meV per atom above another structure of this formula, one from Alexandria in space group P4/mmm."]}, "run_times": {"this_property": ["r²SCAN single point with band energies, 6 runs (4 atoms, 5,776 k-points, spin-polarised): from 21 s (bands at 160 k-points) to 25 s (bands at 320 k-points) on 16 vCPUs (AMD EPYC), summing to 2.3 min.", "BoltzTraP2, band interpolation and Boltzmann transport, 3 runs (4 atoms, 13 bands): from 30 s (160 irreducible k-points) to 35 s (1,064 irreducible k-points) on 4 vCPUs (AMD EPYC), summing to 97 s.", "Together these used 44 vCPU-minutes."]}}